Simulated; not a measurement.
{"formula": "MgVSiO5", "space_group": "Cc", "property": "band gap", "method": {"name": "HSE06, without phonons or spin–orbit coupling", "program": "dft", "known_error": "In our tests on seven magnetic oxides of Ti or V, HSE06's gap was 0.9 to 2.2 eV wider than the measured one."}, "notes": ["Excitations within a partly filled d shell can absorb light far below this gap.", "Coordinates of k are in the reciprocal axes of the conventional cell.", "The remaining notes are on the crystal's structure and ground state.", "r²SCAN+U can choose the wrong magnetic order, or give one to a crystal that really has none.", "A U can give moments to a compound with one d electron that really has none, as it does the metal SrVO₃, and VO₂, whose ions really pair."], "caution": "The crystal's structure or ground state is in some doubt; see the notes after the results.", "values": {"band_gap_eV": 2.93, "gap_type": "direct", "valence_top_at": "zone-boundary point k = (0, 1, 0)", "conduction_bottom_at": "zone-boundary point k = (0, 1, 0)", "least_direct_gap_eV": 2.93, "sizes_of_the_largest_moments_within_atomic_spheres_μB": {"V": 0.74}}, "structure": {"cell": {"a": 6.04, "b": 8.454, "c": 7.012, "beta": 112.55}, "sites": [["Mg", "4a", 0, 0.1711, 0], ["V", "4a", 0.0109, 0.4819, 0.3189], ["Si", "4a", 0.0126, 0.1903, 0.5923], ["O", "4a", 0.0037, 0.4148, 0.0903], ["O", "4a", 0.1538, 0.3015, 0.4869], ["O", "4a", 0.1954, 0.0948, 0.7919], ["O", "4a", 0.347, 0.442, 0.9335], ["O", "4a", 0.3664, 0.1985, 0.2003]], "relaxed_in": "r²SCAN+U (U = 1 eV on V)", "starting_structure": "a calculated one from the Alexandria database"}, "ground_state": {"method": "r²SCAN+U", "program": "dft", "energy_above_hull_meV_per_atom": 56, "band_gap_eV": 1.34, "magnetic_order": "ferromagnetic", "kind_of_order_is_decided_in_this_method": false}, "notes_on_the_results": {"notes": ["Both edges belong to the majority spin.", "The remaining notes are on the crystal's structure and ground state.", "The crystal's relaxation moved far from the starting structure.", "Another structure of this formula, one from the Materials Project in space group P1, lies 10 meV per atom below the crystal.", "The magnetic order is undecided, since the lowest states are too close to rank with confidence.", "The gap depends on the order: in r²SCAN+U and on the same k-points, another state, with opposed spins and no net moment, has a gap that is 0.19 eV wider."]}, "run_times": {"this_property": ["HSE06 single point with band energies (16 atoms, 45 k-points, bands at 5 k-points, spin-polarised): 41 s on 16 vCPUs (AMD EPYC)."]}}